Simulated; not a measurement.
{"formula": "ScRhSb2", "space_group": "P-3m1", "property": "plasma frequency and Fermi velocity", "method": {"name": "r²SCAN", "program": "The DFT code and BoltzTraP2 26.3.1", "known_error": "In our tests on 28 metals, its plasma frequencies missed the measured ones by 13% in the median and were mostly too high, most of all in the magnets Fe and FeSn, at 1.7 and 2.6 times the measured."}, "notes": ["BoltzTraP2 interpolated the bands from 748 irreducible k-points. The sums over the Fermi surface are at 300 K, without spin–orbit coupling. The plasma frequency is Drude's, unscreened. All electrons are taken to have one mean free path λ, which isn't calculated. Correlations that make electrons heavier are left out."], "structure": {"cell": {"a": 4.196, "c": 5.825}, "sites": [["Sc", "1a", 0, 0, 0], ["Rh", "1b", 0, 0, 0.5], ["Sb", "2d", "1/3", "2/3", 0.2932]], "relaxed_in": "r²SCAN", "starting_structure": "a calculated one from the Open Quantum Materials Database"}, "values": {"plasma_frequency_eV": 3.26, "rms_fermi_velocity_1e5_m_per_s": 4.72, "resistivity_times_mean_free_path_1e-16_ohm_m2": 25.4, "lowest_plasma_frequency_eV": 3.24, "highest_plasma_frequency_eV": 3.28, "resistivity_times_mean_free_path_along_best_axis_1e-16_ohm_m2": 23.3, "resistivity_times_mean_free_path_along_worst_axis_1e-16_ohm_m2": 26.6}, "ground_state": {"method": "r²SCAN", "program": "dft", "energy_above_hull_meV_per_atom": 65, "magnetic_order": "none"}, "notes_on_the_results": {"notes": ["The plasma frequency is 3.24 eV in the ab plane and 3.28 along c, with a root mean square of 3.26. On their own k-mesh, these sums have 0.41 states per eV and atom at the Fermi level.", "The resistivity times λ is 26.6 × 10⁻¹⁶ Ω m² in the ab plane and 23.3 along c, with a harmonic mean of 25.4."]}, "run_times": {"this_property": ["r²SCAN single point with band energies, 4 runs (4 atoms, 700 k-points): from 12 s (bands at 101 k-points) to 14 s (bands at 320 k-points) on 4 vCPUs, summing to 52 s.", "r²SCAN single point with band energies (4 atoms, 700 k-points, bands at 748 k-points): 7 s on 16 vCPUs (AMD EPYC).", "BoltzTraP2, band interpolation and Boltzmann transport, 3 runs (4 atoms, 5 bands): from 9 s (260 irreducible k-points) to 13 s (748 irreducible k-points) on 4 vCPUs (AMD EPYC), summing to 32 s.", "Together these used 7.5 vCPU-minutes."]}}